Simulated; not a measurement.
{"formula": "LiBaBi", "space_group": "P6_3/mmc", "property": "refractive index and optical absorption", "method": {"name": "r²SCAN+rVV10 by independent particles, moved to HSE06's gap, without excitons, local fields, phonons or spin–orbit coupling", "program": "dft", "known_error": "In our test on PbTe, whose gap spin–orbit coupling nearly closes, this method falsely made it a solar cell of 28% efficiency."}, "notes": ["If p, d or f levels of Bi form a band edge, spin–orbit coupling mixes them, which can shrink the spread between polarisations.", "The onsets share the error of HSE06's gap. In our tests on 56 compounds of Tl, Pb or Bi, HSE06 without spin–orbit coupling missed the measured gap by 0.5 eV on average, and was usually too wide.", "The remaining notes are on the crystal's structure and ground state.", "The ground state's two gaps alone don't show whether spin–orbit coupling has inverted the bands.", "Without spin–orbit coupling, the gap in r²SCAN+rVV10 of a compound of Pb, Bi or Po can be far wider than the real one, as it is in PbTe and Bi₂Te₃.", "With spin–orbit coupling a gap in r²SCAN+rVV10 is usually too narrow, unless the bands are inverted, so it needn't be nearer the real one than the gap without."], "caution": "Some of these results are doubtful; see the notes after them.", "values": {"refractive_index_at_long_wavelengths": 3.13, "electronic_permittivity": 9.79, "refractive_index_at_589_nm": 4.14, "refractive_index_at_589_nm_by_polarisation": {"across c": 4.23, "along c": 3.96}, "birefringence_at_long_wavelengths": 0.192, "birefringence_at_589_nm": 0.269, "abbe_number": null, "onset_of_direct_absorption_at_1_per_μm_eV": 1.19, "onset_above_band_gap_eV": 0.11, "onset_of_direct_absorption_at_10_per_μm_eV": 1.9, "direct_absorption_at_589_nm_per_μm": 21, "efficiency_of_an_ideal_solar_cell_0.5_μm_thick_by_direct_absorption_percent": 28.7}, "structure": {"cell": {"a": 4.991, "c": 9.181}, "sites": [["Li", "2c", "1/3", "2/3", 0.25], ["Ba", "2a", 0, 0, 0], ["Bi", "2d", "1/3", "2/3", 0.75]], "relaxed_in": "r²SCAN+rVV10", "starting_structure": "a calculated one from the Open Quantum Materials Database"}, "ground_state": {"method": "r²SCAN+rVV10", "program": "dft", "energy_above_hull_meV_per_atom": 0, "magnetic_order": "none"}, "notes_on_the_results": {"notes": ["Spin–orbit coupling takes much of HSE06's gap, so this spectrum, which lacks it, may be far from the real one.", "Every transition is moved up by 0.12 eV, which makes the least direct gap 1.15 eV, as in HSE06. The band gap in HSE06 is 1.08 eV, and without phonons nothing is absorbed between the two.", "The transition across r²SCAN+rVV10's least direct gap, at Γ, is allowed: its Kane energy 2|p|²/m is 4.21 eV, as a mean over polarisations (0.00 across c and 13 along c).", "Some polarisation reaches 1 per μm at 1.15 eV, and at 1.82 eV all of them do, a spread of 0.67 eV. By axis, it is first reached at 1.82 eV across c and 1.15 eV along c.", "Up to 8 eV, the mean ε₂, smoothed by 0.1 eV, has peaks of 18 at 2.6 eV and 12 at 3.8 eV.", "Light of 589 nm lies above the direct gap, so the index there is the real part of a complex one, which we haven't tested and which can change fast with the wavelength. The mean index doesn't rise from 656 nm to 486, where it is 4.21 and 3.91, so it has no Abbe number.", "Sunlight (AM1.5G) offers 44.5 mA/cm² above the band gap of 1.08 eV, of which a film 500 nm thick on a mirror, with no reflection at its front, absorbs 39.7 by direct transitions. With only the radiative loss of a perfect absorber with that gap, a film's efficiency would be 28.7%.", "Spin–orbit coupling, which is left out, narrows the least direct gap by 0.60 eV, and may move the onsets by as much. A solar cell's efficiency could be far from this one.", "Spin–orbit coupling may invert these bands, which would make this spectrum's edge false."]}, "run_times": {"this_property": ["HSE06 single point with band energies (6 atoms, 108 k-points, bands at 1 k-point): 15 s on 16 vCPUs (Intel Xeon).", "r²SCAN+rVV10 single point with independent-particle optics (6 atoms, 196 k-points, 73 bands, k·p interpolation between the k-points): 43 s on 4 vCPUs (Intel Xeon).", "r²SCAN+rVV10 single point with independent-particle optics (6 atoms, 196 k-points, 1 k-point for the optics, 21 empty bands): 23 s on 4 vCPUs (Intel Xeon).", "Together these used 8.4 vCPU-minutes."]}}